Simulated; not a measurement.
{"formula": "Hf6CoBi2", "space_group": "P-62m", "property": "phonon-limited electrical resistivity", "method": {"name": "Harmonic phonons and their coupling to the electrons by linear response in r²SCAN, without spin–orbit coupling, and then the Boltzmann equation, whose result our own script scales to the converged plasma energy", "program": "dft", "known_error": "In our tests it gave 0.35 to 1.6 times the measured resistivities of 37 compounds, and typically 0.85 times."}, "notes": ["The mesh of phonons stands for a supercell 14 Å wide. The electrons' smearing of 0.4 eV, with which the phonons were calculated, can hide a weak charge-density wave. For the sums over the Fermi surface, the phonons and their coupling were interpolated onto a much denser mesh.", "The resistivity that is given without an axis is the inverse of the conductivity's mean over directions, the mean free path is a mean too, and the plasma energy a root mean square.", "Spin–orbit coupling is left out, which may matter with Bi.", "In our tests on 20 superconductors, λ in r²SCAN was typically 1.5 times the value inferred from experiment."], "caution": "Some of these results are doubtful; see the notes after them.", "values": {"resistivity_300K_microohm_cm": 80, "resistivity_by_axis_300K_microohm_cm": {"a": 190, "c": 37}, "resistivity_rise_300K_percent_per_K": 0.34, "resistivity_77K_microohm_cm": 17, "resistivity_of_8nm_wire_along_best_of_three_axes_300K_microohm_cm": 41, "current_weighted_mean_free_path_300K_nm": 2.8, "drude_lifetime_300K_fs": 5.6, "electronic_thermal_conductivity_by_wiedemann_franz_300K_W_per_m_K": 9.1, "plasma_energy_eV": 3.3, "plasma_energy_by_axis_eV": {"a": 1.7, "c": 5.2}, "root_mean_square_fermi_speed_1e6_m_per_s": 0.4, "states_of_both_spins_at_fermi_level_per_eV_per_atom": 0.54, "electron_phonon_coupling_lambda": 0.56, "transport_electron_phonon_coupling": 0.76, "phonon_energy_below_which_half_of_the_transport_coupling_lies_meV": 7.6, "phonon_energy_below_which_half_of_the_resistivity_at_77K_lies_meV": 6.7}, "structure": {"cell": {"a": 7.805, "c": 3.621}, "sites": [["Hf", "3f", 0.3886, 0, 0], ["Hf", "3g", 0.7661, 0, 0.5], ["Co", "1a", 0, 0, 0], ["Bi", "2d", "1/3", "2/3", 0.5]], "relaxed_in": "r²SCAN", "starting_structure": "a calculated one from the Materials Project"}, "ground_state": {"method": "r²SCAN", "program": "dft", "energy_above_hull_meV_per_atom": 0, "magnetic_order": "none"}, "notes_on_the_results": {"notes": ["In μΩ cm, the resistivity is 1207 times the transport coupling, λ_tr, over the square of the plasma energy in eV, times 0.98 for how fully 300 K excites the phonons, and times 0.97 for the rest: the current favours the states that scatter least, and the bands change within kT of the Fermi level. The rise with temperature and the value at 77 K are by Ziman's formula, which at 77 K lay 10 to 80% above the full Boltzmann equation in our tests.", "The mean free path is so short that a real crystal's resistivity would begin to saturate, below the value given. The wire is a square one along c, the best of three directions at right angles, whose walls scatter every electron diffusely. Wires in other directions may differ: in our two tests on cubic metals, they gave up to 7% more in NiAl, and about twice as much in ReO₃.", "The mean free path isn't scaled to the converged plasma energy, and its convergence with the mesh for the Fermi surface wasn't checked. With an eighth of the points on the mesh for the Fermi surface, the resistivity comes out within 1%, and the wire's differs by 1%. The full mesh's density of states is within 3% of the converged one. The phonons' own mesh wasn't refined."]}, "run_times": {"this_property": ["r²SCAN single point, 2 runs (9 atoms): 10 s (63 k-points) and 36 s (686 k-points) on 4 vCPUs (AMD EPYC).", "r²SCAN relaxation (9 atoms, 250 k-points, 5 steps): 45 s on 4 vCPUs (AMD EPYC).", "r²SCAN DFPT electron–phonon coupling with its ground state, Boltzmann resistivity and Eliashberg equations (9 atoms, 128 k-points, 16-point q-mesh, 3,456-point fine k- and q-mesh): 12 min on 60 vCPUs (Intel Xeon).", "Together these used 12 vCPU-hours."]}}